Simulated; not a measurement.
{"formula": "CuInSiS4", "space_group": "I-4", "property": "band gap under pressure", "method": {"name": "r²SCAN, from cells of slightly less and more volume with the shape and atoms relaxed, at 0 K", "program": "dft", "known_error": "In our tests of r²SCAN on nine mostly stiff crystals without moments, the gap's dE/d ln V was on average 1.0 eV from the measured one and its dE/dP 7 meV per GPa, though a soft crystal's error per GPa can be many times that."}, "notes": ["The remaining notes are on the crystal's structure and ground state.", "r²SCAN puts Cu's and Ag's filled d levels too high, so such a compound's gap is typically 0.6 to 1.1 eV too narrow, and can close."], "values": {"gap_slope_with_pressure_meV_per_GPa": 111, "gap_slope_with_log_volume_eV": -5.2, "least_direct_gap_slope_with_log_volume_eV": -3.54, "hydrostatic_bulk_modulus_GPa": 46.9}, "structure": {"cell": {"a": 5.597, "c": 9.74}, "sites": [["Cu", "2a", 0, 0, 0], ["In", "2b", 0, 0, 0.5], ["Si", "2c", 0, 0.5, 0.25], ["S", "8g", 0.2167, 0.2547, 0.1375]], "relaxed_in": "r²SCAN", "starting_structure": "a calculated one, made by putting other elements into a structure from the Materials Project or the Crystallography Open Database and relaxing it with the learned potential PET-OMat"}, "ground_state": {"method": "r²SCAN", "program": "dft", "energy_above_hull_meV_per_atom": 0, "band_gap_eV": 1.84, "magnetic_order": "none"}, "notes_on_the_results": {"notes": ["With 2% less and more volume (steps of 0.02 in ln V), and the shape and atoms relaxed, the pressure changes by +0.99 and −0.89 GPa, which is a bulk modulus of 46.9 GPa. Each 1% of volume changes a by 0.41% and c by 0.18%.", "The r²SCAN gap changes by +104 meV when squeezed and by −104 meV when stretched, so dE/d ln V is −5.20 eV and dE/dP is 110.9 meV per GPa.", "The least direct gap changes by +70 meV when squeezed and by −71 meV when stretched, so its dE/d ln V is −3.54 eV and its dE/dP is 75.6 meV per GPa."]}, "run_times": {"this_property": ["r²SCAN relaxation in a fixed cell, 7 runs (7 atoms, 245 k-points): from 6 s to 13 s (both of those: 3 steps) on 16 vCPUs (AMD EPYC), summing to 67 s.", "r²SCAN single point with band energies, 3 runs (7 atoms, 4×4×4 k-mesh): from 8 s (bands at 24 k-points) to 11 s (bands at 45 k-points) on 4 vCPUs (AMD EPYC), summing to 28 s.", "Together these used 20 vCPU-minutes."]}}